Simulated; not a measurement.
{"formula": "C6H12N10O3", "space_group": "P-1", "property": "refractive index and optical absorption", "method": {"name": "r²SCAN+rVV10 by independent particles, moved to HSE06's gap, without excitons, local fields, phonons or spin–orbit coupling", "program": "dft", "known_error": "In our tests on three crystals of molecules or rare-gas atoms the refractive index was 6 to 9% too high, partly because their relaxed cells are denser than the measured ones."}, "notes": ["Local fields, which are strong in a molecule or a molecular ion, would lower the index most along its bonds, and can halve the birefringence, though they hardly changed a carbonate's.", "The onsets rest on HSE06's gap, which is too narrow in such crystals, and leave out excitons, which lower a real edge and so take back much of that error, or reverse it. In our two tests, that gap lay 0.3 and 0.4 eV above the measured edge of absorption.", "The remaining notes are on the crystal's structure and ground state.", "In a crystal of molecules, the gap in r²SCAN+rVV10 was typically 35 to 45% narrower than by G₀W₀ in our tests."], "caution": "The crystal's structure or ground state is in some doubt; see the notes after the results.", "values": {"refractive_index_at_long_wavelengths": 1.66, "electronic_permittivity": 2.77, "refractive_index_at_589_nm": 1.69, "refractive_index_at_589_nm_by_polarisation": {"at 35° from b": 1.51, "at 33° from a": 1.71, "at 34° from c": 1.83}, "birefringence_at_long_wavelengths": 0.299, "birefringence_at_589_nm": 0.321, "abbe_number": 39, "onset_of_direct_absorption_at_1_per_μm_eV": 5.53, "onset_above_band_gap_eV": 0.13, "onset_of_direct_absorption_at_10_per_μm_eV": 6.18, "direct_absorption_at_589_nm_per_μm": 0, "efficiency_of_an_ideal_solar_cell_0.5_μm_thick_by_direct_absorption_percent": 0.0}, "structure": {"cell": {"a": 5.471, "b": 8.903, "c": 12.302, "alpha": 93.16, "beta": 77.69, "gamma": 75.37}, "sites": [["C", "2i", 0.0853, 0.281, 0.4278], ["C", "2i", 0.1028, 0.1193, 0.5642], ["C", "2i", 0.2025, 0.6459, 0.0813], ["C", "2i", 0.0812, 0.7509, 0.9077], ["C", "2i", 0.2758, 0.6816, 0.4306], ["C", "2i", 0.2524, 0.8641, 0.9006], ["H", "2i", -0.1081, 0.8121, 0.8947], ["H", "2i", 0.1186, 0.4183, 0.3004], ["H", "2i", 0.1377, 0.9785, 0.6886], ["H", "2i", 0.2341, 0.8431, 0.3107], ["H", "2i", 0.3022, 0.9241, 0.1286], ["H", "2i", 0.1725, 0.6525, 0.8426], ["H", "2i", 0.4026, 0.6501, 0.0621], ["H", "2i", 0.3851, 0.2572, 0.2918], ["H", "2i", 0.4446, -0.0022, 0.2042], ["H", "2i", 0.4146, 0.9472, 0.581], ["H", "2i", 0.3773, 0.4812, 0.5871], ["H", "2i", 0.402, 0.3678, 0.6992], ["O", "2i", 0.3031, 0.9465, 0.2073], ["O", "2i", 0.2986, 0.9178, 0.9863], ["O", "2i", 0.3334, 0.8917, 0.8013], ["N", "2i", 0.0771, 0.6004, 0.1719], ["N", "2i", 0.037, 0.6926, 0.0159], ["N", "2i", 0.1472, 0.8033, 0.3841], ["N", "2i", 0.1952, 0.3233, 0.9334], ["N", "2i", 0.1627, 0.6374, 0.5255], ["N", "2i", 0.1689, 0.3779, 0.8403], ["N", "2i", 0.2057, 0.3241, 0.3339], ["N", "2i", 0.2237, 0.1592, 0.4692], ["N", "2i", 0.2204, 1.0014, 0.6115], ["N", "2i", 0.4823, 0.3915, 0.6215]], "relaxed_in": "r²SCAN+rVV10", "starting_structure": "a measured one from the Crystallography Open Database"}, "ground_state": {"method": "r²SCAN+rVV10", "program": "dft", "energy_above_hull_meV_per_atom": 129, "magnetic_order": "none"}, "notes_on_the_results": {"notes": ["Every transition is moved up by 1.30 eV, which makes the least direct gap 5.41 eV, as in HSE06. That is also its band gap.", "The transition across r²SCAN+rVV10's least direct gap, at Γ, is weak: its Kane energy 2|p|²/m is 0.05 eV, as a mean over polarisations. The first transition at that point whose mean Kane energy is 1 eV or more lies 0.80 eV higher.", "Some polarisation reaches 1 per μm at 5.41 eV, and at 5.77 eV all of them do, a spread of 0.37 eV. The first polarisation lies at 29° from b and the last at 46° from c, 62° apart. In between, the strongest absorption falls back to 0.28 per μm, at 5.61 eV.", "Up to 12 eV, the mean ε₂, smoothed by 0.1 eV, has peaks of 5.0 at 6.7 eV, 3.0 at 7.4 eV, 2.8 at 8.0 eV and 1.1 at 9.0 eV.", "The remaining notes are on the crystal's structure and ground state.", "The crystal's relaxation moved far from the starting structure.", "Its cell's b ends 7% shorter than in the measured structure from which it began. The calculation leaves out thermal and zero-point expansion."]}, "run_times": {"this_property": ["HSE06 single point with band energies (62 atoms, 12 k-points, bands at 4 k-points): 58 s on 32 vCPUs (Intel Xeon).", "r²SCAN+rVV10 single point with independent-particle optics (62 atoms, 30 k-points, 246 bands, k·p interpolation between the k-points): 65 s on 16 vCPUs (Intel Xeon).", "r²SCAN+rVV10 single point with independent-particle optics (62 atoms, 30 k-points, 1 k-point for the optics, 91 empty bands): 34 s on 16 vCPUs (Intel Xeon).", "Together these used 57 vCPU-minutes."]}}